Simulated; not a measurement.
{"formula": "HfPtCuZn", "space_group": "F-43m", "property": "Bader charges", "method": {"name": "r²SCAN, with Bader's analysis of the density", "program": "our DFT code", "known_error": "In our tests on over 100 crystals, our DFT code's and VASP's mean charges of an element differed by 0.01 e in the median, and by about 0.3 e at most, in perchlorates, where our DFT code's match a calculation with all the electrons."}, "notes": ["A Bader charge is not an oxidation state: in a salt it's usually smaller, and in an alloy it also counts how the atoms share the space.", "Our own script averages the atoms' charges, and gives any maximum of the density on a bond between two like atoms of a non-metal or metalloid to those atoms.", "Electrons between the atoms, as in an electride, count as an atom's unless the density has a maximum there.", "The values leave out spin–orbit coupling."], "values": {"mean_charges_e": {"Hf": 1.77, "Pt": -1.66, "Cu": -0.37, "Zn": 0.25}, "mean_basin_volumes_Å3": {"Hf": 12.7, "Pt": 22.4, "Cu": 14.1, "Zn": 12.6}}, "structure": {"cell": {"a": 6.277}, "sites": [["Hf", "4a", 0, 0, 0], ["Pt", "4c", 0.25, 0.25, 0.25], ["Cu", "4d", 0.75, 0.75, 0.75], ["Zn", "4b", 0.5, 0.5, 0.5]], "relaxed_in": "r²SCAN", "starting_structure": "a calculated one from the Open Quantum Materials Database"}, "ground_state": {"method": "r²SCAN", "program": "our DFT code", "energy_above_hull_meV_per_atom": 88, "magnetic_order": "none"}, "run_times": {"this_property": ["Our DFT code, r²SCAN single point with Bader charges (4 atoms, 15×15×15 k-mesh): 33 s on 4 vCPUs (Intel Xeon)."]}}